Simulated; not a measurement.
{"formula": "In3GaP4", "space_group": "P-43m", "property": "piezoelectric response", "method": {"name": "r²SCAN, from the Berry phases and stresses of strained cells, the Born charges and the vibrations at Γ, at 0 K", "program": "dft", "known_error": "In our tests of r²SCAN on three crystals like wurtzite, d₃₃ was 2 to 20% from the measured one, and a soft crystal's coefficients, or those whose electrons' and atoms' parts largely cancel, can be much further off."}, "notes": ["The coefficients are the independent ones of one domain, in Voigt's notation, with x along a and y in the plane of a and b. e is for a held strain, and d for a free crystal.", "The remaining notes are on the crystal's structure and ground state.", "The gap in r²SCAN is typically 20 to 30% too narrow, by our tests."], "caution": "Some of these results are doubtful; see the notes after them.", "values": {"largest_longitudinal_e_C_per_m2": 0.04, "largest_longitudinal_d_pC_per_N": 0.4, "largest_shear_d_pC_per_N": 0.7, "size_of_hydrostatic_d_pC_per_N": 0.0, "largest_longitudinal_g_mV_m_per_N": 3.6, "largest_thickness_coupling_k2_percent": 0.0, "largest_shear_thickness_coupling_k2_percent": 0.0, "largest_clamped_film_e31f_C_per_m2": 0.04, "largest_harvesting_figure_GPa": 0.0, "e_C_per_m2": {"e14": -0.04}, "d_pC_per_N": {"d14": -0.7}, "elastic_constants_GPa": {"C11": 107, "C12": 55.4, "C44": 50.5}}, "structure": {"cell": {"a": 5.792}, "sites": [["In", "3c", 0, 0.5, 0.5], ["Ga", "1a", 0, 0, 0], ["P", "4e", 0.2388, 0.2388, 0.2388]], "relaxed_in": "r²SCAN", "starting_structure": "a calculated one from the Alexandria database"}, "ground_state": {"method": "r²SCAN", "program": "dft", "energy_above_hull_meV_per_atom": 19, "magnetic_order": "none"}, "notes_on_the_results": {"notes": ["The longitudinal e is largest in size along [111], at −0.04 C/m². Of that, −0.92 comes from the electrons with the atoms held, and +0.88 from the atoms' shifts, to which the vibration at 308 cm⁻¹ (79% P and 17% In, by kinetic energy) gives +0.75.", "A plate's most nearly longitudinal thickness vibration has a coupling k² of under 0.1%, however the plate is cut. A shear thickness vibration's k² is under 0.1% in any cut.", "In a film that its substrate holds in the plane, the transverse coefficient e₃₁,f, which is the charge on its faces for a stretch in the plane, is up to 0.04 C/m² in size, with the film's normal along [001]. The harvesting figure e₃₁,f²/ε is under 0.1 GPa.", "In size, the largest longitudinal d is 0.4 pC/N, along [111]. The largest voltage coefficient g of a plate with electrodes on its faces, which is d over the free crystal's permittivity, both along its normal, is 3.6 mV m/N, along [111]. The largest shear coefficient of any cut is 0.7 pC/N in size, with the field along [001], and the shear in the plane normal to the field. The crystal isn't polar, so an equal pressure on all sides gives no polarisation.", "No total e here reaches 0.1 C/m², and two programs' values can differ by 0.02 C/m², so e and the figures that follow from it are rough."]}, "run_times": {"this_property": ["r²SCAN DFPT Γ-point phonons, permittivity and Born charges with their ground state (8 atoms, 108 k-points, 500-point k-mesh for the density and further k-points of its own for the field's response): 28 s on 16 vCPUs (AMD EPYC).", "r²SCAN single point with Berry-phase polarisation, 3 runs (8 atoms, 6×6×6 k-mesh): 26 to 38 s each on 4 vCPUs (AMD EPYC), summing to 1.7 min.", "Together these used 14 vCPU-minutes."]}}